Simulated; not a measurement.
{"formula": "NiSiF6", "space_group": "R-3", "property": "electronic permittivity and Born charges", "method": {"name": "HSE06 perturbation theory, with the ions held, on the structure from r²SCAN+U (U = 2.4 eV on Ni), in its magnetic order", "program": "dft", "known_error": "In our tests of HSE06 on 15 magnetic insulators, beside four in which it gave no value or didn't finish, the electronic permittivity was typically 6% from the measured one, and no crystal's mean error was much over 10%, except in two compounds of Eu, whose values were 20 and 51% too high."}, "notes": ["The indices and the reflectance, at normal incidence, hold well below the gap and above the vibrations, and the polarisability is by Clausius and Mossotti's relation. A single permittivity is a mean over directions, and the single index and the reflectance follow from the mean electronic permittivity. The principal indices are listed lowest first, and the birefringence is their spread.", "Tensors have x along a and y in the plane of a and b, and a Born tensor is that of the atom at its site's listed position, with a row for each direction of the field.", "The structure's stability wasn't tested in HSE06.", "The remaining notes are on the crystal's structure and ground state.", "In our tests on five chlorides and bromides, the gap in r²SCAN with a U was up to 1.5 eV too narrow. We have tested no fluoride, whose gap may be several eV too narrow.", "r²SCAN+U can choose the wrong magnetic order, or give one to a crystal that really has none."], "caution": "The crystal's structure or ground state is in some doubt; see the notes after the results.", "values": {"electronic_permittivity": 2.1, "refractive_index": 1.45, "principal_refractive_indices": [1.448, 1.448, 1.455], "birefringence": 0.007, "reflectance_below_the_gap": 0.034, "electronic_polarisability_Å3_per_formula_unit": 5.54, "electronic_permittivity_tensor": [[2.1, 0, 0], [0, 2.1, 0], [0, 0, 2.12]], "born_charges_e": [{"site": "Ni", "mean": 2.23, "tensor": [[2.21, -0.1, 0], [0.1, 2.21, 0], [0, 0, 2.28]]}, {"site": "Si", "mean": 3.79, "tensor": [[3.74, 0.35, 0], [-0.35, 3.74, 0], [0, 0, 3.87]]}, {"site": "F", "mean": -1.0, "tensor": [[-1.08, -0.32, 0.4], [-0.23, -0.9, 0.28], [0.39, 0.3, -1.03]]}]}, "structure": {"cell": {"a": 4.828, "c": 12.817}, "sites": [["Ni", "3a", 0, 0, 0], ["Si", "3b", 0, 0, 0.5], ["F", "18f", 0.0329, 0.397, 0.2428]], "relaxed_in": "r²SCAN+U (U = 2.4 eV on Ni)", "starting_structure": "a calculated one from the Alexandria database"}, "ground_state": {"method": "r²SCAN+U", "program": "dft", "energy_above_hull_meV_per_atom": 0, "magnetic_order": "ferromagnetic", "kind_of_order_is_decided_in_this_method": false}, "notes_on_the_results": {"notes": ["The remaining notes are on the crystal's structure and ground state.", "The magnetic order is undecided, since the lowest states are too close to rank with confidence.", "The gap depends on the order: in r²SCAN+U and on the same k-points, another state, with opposed spins and no net moment, has a gap that is 0.18 eV wider."]}, "run_times": {"this_property": ["HSE06 single point (8 atoms, 3×3×3 k-mesh, spin-polarised): 5 s on 16 vCPUs (AMD EPYC).", "HSE06 DFPT permittivity and Born charges with their ground state (8 atoms, 3×3×3 k-mesh, further k-points of its own for the field's response, spin-polarised): 30 s on 16 vCPUs (AMD EPYC).", "Together these used 9.3 vCPU-minutes."]}}